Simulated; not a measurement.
{"series": "H2O* → OH* + H* on IrSi(011)", "what_changes": "the layer that covers the face", "about": "These values are gathered from the members' own records, and the series may have further members that aren't given here. A pair of members is compared in the methods that have both. The methods disagree on it if two put it in opposite orders, each by more than any stated margin, and it's otherwise too close to tell if one is within that margin. Signs are counted likewise. A percentage is null where the mean size is within the margin. Agreement between methods doesn't show that they're right.", "quantities": [{"quantity": "the top above the free molecule, in eV", "methods_and_checks": ["Plane-wave PAW DFT. rev-vdW-DF2 made the structures and vibrations, from starts that learned potentials proposed, and r²SCAN+rVV10, optB88-vdW and RPBE are single points on those structures. optB88-vdW is close kin to rev-vdW-DF2, so their agreement shows little. RPBE has no dispersion, so it binds large fragments too weakly, to the slab and to each other. A star marks what is adsorbed. Energies are electronic, with no zero-point energy unless they say so. PET-MAD ran with D3 dispersion. A covered cell keeps its whole layer, and no barrier to getting through that is counted. Against 15 barriers of small molecules on Ru, Rh, Ir and NiAl, derived from measurements (three are those of functionals that match molecular beams, one of them RPBE), the mean absolute error was 0.41 eV (46% of the mean size) in rev-vdW-DF2, 0.50 (55%) in r²SCAN+rVV10, 0.35 (39%) in optB88-vdW and 0.16 (18%) in RPBE. On average rev-vdW-DF2 put the 7 from the gas 0.56 eV (77%) too low, the 5 splittings on the surface 0.29 eV (31%) too low and the 3 recombinations 0.28 eV (22%) too high. In rev-vdW-DF2, 29 differences between them of over 0.2 eV (0.87 on average) were 58% off, and 86% had the right sign. So rev-vdW-DF2 missed our pass mark (0.2 eV and 25%, with differences under 50% off and 85% right in sign). RPBE met it. Trends between faces are barely tested. No measured case had a halogen, a precursor or a large ligand, or was on Mo or a silicide. That check is of clean faces. Among spectators only two values were checked, water's binding among O on Ru and CO's barrier to burning among O on Rh (with 0.44 of a layer, against the measured 0.5), and the mean absolute error was 0.18 eV (20% of the mean size) in rev-vdW-DF2, 0.33 (37%) in r²SCAN+rVV10, 0.18 (21%) in optB88-vdW and 0.27 (30%) in RPBE. These are too few for a pass."], "members": [{"member": "none", "rev-vdW-DF2": -0.51, "r²SCAN+rVV10": -0.71, "optB88-vdW": -0.43, "RPBE": -0.05}, {"member": "OH*, 8 in the cell, or 5.1 a nm²", "note": "Its own record lists doubts.", "rev-vdW-DF2": 0.32, "r²SCAN+rVV10": 0.25, "optB88-vdW": 0.34, "RPBE": 0.95}, {"member": "Si*, 24 in the cell, or 15.3 a nm²", "note": "Its own record lists doubts.", "rev-vdW-DF2": -0.24, "r²SCAN+rVV10": -0.46, "optB88-vdW": -0.22, "RPBE": 0.11}], "agreement": {"margin": 0.05, "all methods but RPBE": {"on_each_member's_sign": {"agree": 3, "disagree": 0}, "on_each_pair's_order": {"agree": 3, "disagree": 0}}, "all methods": {"on_each_member's_sign": {"agree": 1, "disagree": 1, "too_close_to_tell": 1}, "on_each_pair's_order": {"agree": 3, "disagree": 0}}, "r²SCAN+rVV10 against rev-vdW-DF2": {"on_each_member's_sign": {"agree": 3, "disagree": 0}, "on_each_pair's_order": {"agree": 3, "disagree": 0}, "mean_difference": -0.163, "mean_absolute_difference_as_percent_of_the_mean_size": 45.8, "mean_absolute_difference_in_changes_between_members_as_percent_of_their_mean_size": 18.1}, "optB88-vdW against rev-vdW-DF2": {"on_each_member's_sign": {"agree": 3, "disagree": 0}, "on_each_pair's_order": {"agree": 3, "disagree": 0}, "mean_difference": 0.04, "mean_absolute_difference_as_percent_of_the_mean_size": 11.2, "mean_absolute_difference_in_changes_between_members_as_percent_of_their_mean_size": 7.2}, "RPBE against rev-vdW-DF2": {"on_each_member's_sign": {"agree": 1, "disagree": 1, "too_close_to_tell": 1}, "on_each_pair's_order": {"agree": 3, "disagree": 0}, "mean_difference": 0.48, "mean_absolute_difference_as_percent_of_the_mean_size": 134.6, "mean_absolute_difference_in_changes_between_members_as_percent_of_their_mean_size": 33.7}}}]}